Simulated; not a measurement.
{"step": "CNC(CH3)NCHO* → CHNC(CH3)NC* + O*", "face": "Ir(111)", "about": "Part of a network of reactions for the thermal atomic layer deposition of Ir on itself. The slab was cut from the crystal at rev-vdW-DF2's lattice (a = 3.859 Å), and is 11.1 Å thick, with its lowest 67% of atoms held. In rev-vdW-DF2's tests of this slab with Cl, CO and an adatom, a finer k-mesh than the energies' moved an energy of adsorption by up to 0.02 eV (1.0%), a wider cell (where the site was the same) by 0.05 eV (2.3%), and more held layers by 0.06 eV (2.9%), where the percentages are of those energies' mean size.", "method": "Plane-wave PAW DFT in our DFT code. rev-vdW-DF2 made the structures and vibrations, from starts that learned potentials proposed, and r²SCAN+rVV10, optB88-vdW and RPBE are single points on those structures. optB88-vdW is close kin to rev-vdW-DF2, so their agreement shows little, and RPBE has no dispersion, so it binds large fragments too weakly. A star marks what is adsorbed. Each fragment is alone in its cell on a clean face, where a film that grows is crowded and rough. Energies are electronic, with no zero-point energy unless they say so. The slab is Ir96, with its lowest 64 atoms held, in a cell of 1.03 nm² by 30 Å, with a dipole correction. Its k-mesh is 2×2 shifted for structures and 3×3 shifted for energies, which are extrapolated from a Gaussian smearing of 0.2 eV. Each energy had a search for lower electronic states. rev-vdW-DF2's also tested for a magnet, and the other methods have spin only where it found one. Wavenumbers are with the slab held still, so by the reduced mass the stretch of a bond to one of its atoms is too low, by up to about half where that atom is much the lighter. Reactants and products are each at their lowest found, and apart, from runs that aren't among those timed here. Atoms count as bonded within 1.22 times the sum of their covalent radii plus 0.1 Å, and hollows of different stacking aren't told apart.", "search": "The learned potential PET-MAD began 18 scans and 40 guesses with the bonds half made, and refined the lowest, which it also tried at 24 other places. Another learned potential climbed from 32 copies of the lowest tops. DFT tried 3 of the lowest paths, and a lower one may exist. Moves between sites and conformers are taken to be faster than the step. One calculator jumped between all these structures, which is the likely cause of any warning on its trajectory's energy.", "known_errors": ["Against 15 barriers of small molecules on Ru, Rh, Ir and NiAl, derived from measurements (three are those of functionals that match molecular beams, one of them RPBE), the mean absolute error was 0.41 eV (46% of the mean size) in rev-vdW-DF2, 0.50 (55%) in r²SCAN+rVV10, 0.35 (39%) in optB88-vdW and 0.16 (18%) in RPBE. On average rev-vdW-DF2 put the 7 from the gas 0.56 eV (77%) too low, the 5 splittings on the surface 0.29 eV (31%) too low and the 3 recombinations 0.28 eV (22%) too high. In rev-vdW-DF2, 29 differences between them of over 0.2 eV (0.87 on average) were 58% off, and 86% had the right sign. So rev-vdW-DF2 missed our pass mark (0.2 eV and 25%, with differences under 50% off and 85% right in sign). RPBE met it. Trends between faces are barely tested. No measured case had a halogen, a precursor or a large ligand, or was on Mo or a silicide.", "A random 162 steps were searched again on PET-MAD alone, about three times as hard and from another seed. In rev-vdW-DF2 its top was over 0.1 eV lower (about 14% of a typical barrier) in 24, and that much higher in 11. Only 10 of the lower ones were converged saddles that lead to the products, and those were at most 0.5 eV lower.", "As a test of the program alone, VASP made r²SCAN+rVV10 single points on the same structures for 1099 steps of smaller fragments without spin. Its barriers differed from our DFT code's by a mean 0.004 eV (0.6% of their mean size), and by at most 0.03."], "outcome": "The top is a saddle that was converged on DFT's forces, with a negative curvature along its mode. DFT relaxations from its two sides gave the structures before and after it. Those could stop at 0.05 eV/Å, so either may be a shelf and no true minimum.", "top_above_the_reactants_eV": {"rev-vdW-DF2": 1.03, "r²SCAN+rVV10": 1.13, "optB88-vdW": 1.08, "RPBE": 1.27, "range": "0.24 eV, 21% of their mean size (0.10 eV without RPBE)"}, "reaction_energy_eV": {"rev-vdW-DF2": 0.15, "r²SCAN+rVV10": 0.2, "optB88-vdW": 0.23, "RPBE": 0.34, "range": "0.19 eV, 83% of their mean size (0.08 eV without RPBE)", "signs": "agree"}, "rates": {"about": "By transition-state theory, at kT/h over the highest in free energy of the top and the two sides, with no tunnelling, diffusion or count of equivalent paths. Where two fragments meet, a constant is per site, and is to be multiplied by both coverages. The adsorbate's atoms vibrate harmonically on a rigid slab, with imaginary modes and those under 50 cm⁻¹ raised to that, which understates the entropy of what is loosely bound.", "°C": [200, 300, 400], "forward": {"rev-vdW-DF2_zero_point_change_to_the_top_eV": -0.1, "rev-vdW-DF2_prefactor_over_the_top_at_300_°C_per_s": "3.4e+12", "log10_rate_constant_per_s": {"rev-vdW-DF2": [2.5, 4.3, 5.6], "r²SCAN+rVV10": [1.5, 3.5, 4.8], "optB88-vdW": [2.0, 3.9, 5.2], "RPBE": [0.0, 2.2, 3.8], "range": [2.5, 2.1, 1.8], "range_without_RPBE": [1.0, 0.8, 0.8]}}, "backward": {"rev-vdW-DF2_zero_point_change_to_the_top_eV": 0.0, "rev-vdW-DF2_prefactor_over_the_top_at_300_°C_per_s": "4.0e+12", "log10_rate_constant_per_s": {"rev-vdW-DF2": [3.2, 4.9, 6.0], "r²SCAN+rVV10": [2.7, 4.5, 5.7], "optB88-vdW": [3.6, 5.2, 6.3], "RPBE": [2.7, 4.4, 5.7], "range": [0.9, 0.8, 0.6], "range_without_RPBE": [0.9, 0.7, 0.6]}}}, "in_rev-vdW-DF2": {"apart": {"CNC(CH3)NCHO*": "C to 3 Ir; N to 1 Ir; O to 1 Ir", "CHNC(CH3)NC*": "C to 3 Ir; N to 1 Ir; C to 2 Ir", "O*": "O to 3 Ir"}, "along_the_path": {"before": {"eV_against_the_top_on_the_structures_mesh": -0.46, "parting_C9–O11_Å": 1.41, "bonded": "C to 3 Ir; N to 1 Ir; C to 1 Ir; O to 1 Ir"}, "top": {"eV_against_the_top_on_the_structures_mesh": 0.0, "parting_C9–O11_Å": 1.97, "bonded": "C to 3 Ir; N to 1 Ir; C to 1 Ir; O to 2 Ir"}, "after": {"eV_against_the_top_on_the_structures_mesh": -0.64, "parting_C9–O11_Å": 3.32, "bonded": "C to 3 Ir; N to 1 Ir; C to 1 Ir; O to 3 Ir"}}, "at_the_top": {"bonds_to_the_slab_Å": {"C1–Ir(s)": [2.0, 2.04, 2.12], "N8–Ir(s)": [2.06], "C9–Ir(s)": [2.0], "O11–Ir(s)": [2.04, 2.07]}, "own_bonds_Å": {"C1–N2": 1.35, "N2–C3": 1.31, "C3–C4": 1.49, "C3–N8": 1.38, "N8–C9": 1.35}, "bader_charge_e": -1.09, "bader_charges_e": {"C1": 0.14, "N2": -1.11, "C3": 1.0, "C4": 0.03, "N8": -1.11, "C9": 0.48, "O11": -0.74}, "work_function_eV": {"clean": 5.75, "with_it": 4.86}, "d_band_centre_of_the_bonded_atoms_when_clean_eV": -2.13, "largest_move_of_a_slab_atom_Å": 0.16, "wavenumbers_cm-1": "333i 81 140 179 200 236 280 296 343 405 451 470 505 556 601 666 693 866 875 983 1015 1155 1186 1243 1301 1357 1417 1425 1497 2945 3003 3038 3069", "structure_Å": "C1 0.00 0.00 1.34; N2 0.20 0.17 2.66; C3 0.62 1.36 3.01; C4 1.10 1.68 4.38; H5 0.64 2.61 4.76; H6 0.86 0.85 5.06; H7 2.19 1.82 4.37; N8 0.66 2.32 2.01; C9 1.39 3.45 1.95; H10 1.66 4.00 2.85; O11 3.24 2.85 1.62; Ir(s) -1.39 -0.71 0.10; Ir(s) 1.42 -0.73 0.07; Ir(s) 0.02 1.74 0.15; Ir(s) 1.31 4.14 0.07; Ir(s) 2.85 1.65 0.01; Ir(s) 4.08 4.02 0.12"}}, "run_times": ["a search for a fragment's poses with the learned potential PET-MAD (107 atoms): 880 s on 16 vCPUs (AMD EPYC).", "a search for a step's saddles with the learned potential PET-MAD (107 atoms): 2,139 s on 16 vCPUs (Intel Xeon).", "rev-vdW-DF2 search for a saddle and its ends in our DFT code, with the learned potential PET-MAD choosing the steps (107 atoms): 1,542 s on 16 vCPUs (Intel Xeon).", "rev-vdW-DF2 relaxation of a slab in our DFT code (96 atoms): 58 s on 16 vCPUs (AMD EPYC).", "rev-vdW-DF2 single point on a slab in our DFT code, with a search for lower electronic states, 3 runs (96 to 107 atoms): 37 to 665 s each on 16 vCPUs (AMD EPYC).", "r²SCAN+rVV10 single point on a slab in our DFT code, with a search for lower electronic states, 2 runs (96 to 107 atoms): 276 to 955 s each on 16 vCPUs (AMD EPYC, Intel Xeon).", "optB88-vdW single point on a slab in our DFT code, with a search for lower electronic states, 2 runs (96 to 107 atoms): 70 to 87 s each on 16 vCPUs (AMD EPYC).", "RPBE single point on a slab in our DFT code, with a search for lower electronic states, 2 runs (96 to 107 atoms): 52 to 323 s each on 16 vCPUs (AMD EPYC, Intel Xeon).", "searches for saddles and their ends with a learned potential, and not DFT (107 atoms): 7 s on one shared H100.", "rev-vdW-DF2 force constants of an adsorbate by finite differences in our DFT code, 2 runs (107 atoms): 811 to 960 s each on 16 vCPUs (AMD EPYC)."]}